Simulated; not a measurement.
{"formula": "Ti4Au2CN", "space_group": "P-3m1", "property": "Mössbauer parameters", "of": {"nucleus": "197Au"}, "method": {"name": "r²SCAN", "program": "dft", "known_error": "Those of linear gold(I) were 11 to 38% too small, and those of square-planar gold(III) up to 1.9 mm/s off, most of all where the measured one is near zero."}, "notes": ["Spin–orbit coupling is left out, which can move the gradients at and beside Au. In our tests it moved some heavy elements' by next to nothing, and Bi's in Bi₂Se₃ by over half.", "The line was fitted to shifts from −1.47 to +2.45 mm/s, so one outside that range may be further off."], "structure": {"cell": {"a": 3.041, "c": 13.565}, "sites": [["Ti", "2d", "1/3", "2/3", 0.0863], ["Ti", "2d", "1/3", "2/3", 0.4169], ["Au", "2d", "1/3", "2/3", 0.7478], ["C", "1a", 0, 0, 0], ["N", "1b", 0, 0, 0.5]], "relaxed_in": "r²SCAN", "starting_structure": "a calculated one from the Open Quantum Materials Database"}, "values": {"sites": {"Au": {"isomer_shift_mm_per_s": null, "quadrupole_splitting_mm_per_s": -3.9, "Vzz_1e21_V_per_m2": -36.7, "asymmetry": 0, "Vzz_axis": "along c"}}}, "ground_state": {"method": "r²SCAN", "program": "dft", "energy_above_hull_meV_per_atom": 55, "magnetic_order": "none"}, "notes_on_the_results": {"notes": ["The parameters are for atoms at rest. Velocities are for the γ ray of 77.3 keV. The splitting has the sign of eQVzz, for the ground level's tabulated quadrupole moment Q of +547 mb (Stone, IAEA, INDC(NDS)-0833, 2021).", "At Au the isomer shift comes out as +3.84 mm/s.", "By Löwdin's projections in the DFT code, Au's d orbitals hold 9.60 electrons, and dxy + dx²−y² − (dxz + dyz)/2 − dz² is +0.07, with z along the axis of Vzz. These counts move charge from anions to cations, so they compare only between sites with like neighbours, and to about 0.03 electron. A positive imbalance makes Vzz more positive, but uneven p orbitals, which aren't counted, often outweigh it.", "The isomer shift is against a source in Pt, from the density at the nucleus by a straight line that is fitted to the measured shifts of 12 sites. It misses those by nearly a fifth of their range, so the shift isn't given as a value."]}, "run_times": {"this_property": ["r²SCAN single point with electric field gradients (8 atoms, 4,374 k-points): 36 s on 4 vCPUs (Intel Xeon).", "r²SCAN single point with electric field gradients on a coarser k-mesh as a check (8 atoms, 1,764 k-points): 37 s on 4 vCPUs (Intel Xeon).", "r²SCAN single point (8 atoms, 972 k-points): 20 s on 4 vCPUs (AMD EPYC).", "Together these used 6.2 vCPU-minutes."]}}